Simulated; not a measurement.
{"title": "Selective deposition: binding and first reactions of triazole [1,2,4-triazole] on methylated amorphous SiO₂ (a model of SiOCH), with 2.8 Si–CH₃ and 1.4 OH per nm²", "notation": "A star marks what is bound to the surface.", "series": [{"series": "Selective deposition: triazole [1,2,4-triazole] on each surface", "what_changes": "the surface"}, {"series": "Selective deposition: each inhibitor on methylated amorphous SiO₂ (a model of SiOCH), with 2.8 Si–CH₃ and 1.4 OH per nm²", "what_changes": "the inhibitor"}], "method": {"slab": "The slab was cut from a glass that the learned potential PET-MAD-S 1.6 quenched from the melt, and that r²SCAN+rVV10 relaxed to zero stress. Its lower part is held, and the cut bonds there are capped with H or OH. That potential chose which silanols to condense, and CH₃ then took the place of four of the six OH that were left. One OH lies in the open, and the other is sheltered, on a Si that also bears a CH₃. r²SCAN+rVV10 relaxed that, and found none of a learned potential's annealed forms lower. For this record DFT relaxed all but the 34 held atoms of the slab's 109 (Si₂₉C₄H₂₀O₅₆), in a periodic cell of 12.05 by 12.04 Å at 91° (1.45 nm²) that is 30 Å high.", "dft": "Plane-wave PAW DFT, with a cutoff of 540 eV (around which the plane waves fade out), the Γ point alone, Gaussian smearing of 0.01 eV and a dipole correction. Each gas is one molecule in a box, at the same cutoff. Structures were converged on r²SCAN+rVV10's own forces, to 0.03 eV/Å unless a doubt says otherwise, by our optimiser, in which a learned potential only chooses the next point. Each energy is then a single point with a search for lower electronic states, magnetic ones included. The values in HSE06-D3(BJ), optB88-vdW, rev-vdW-DF2 and ωB97M-V are such single points on r²SCAN+rVV10's structures, and not those methods' own minima or saddles.", "search_for_poses": "Poses of the whole molecule were proposed by the learned potential PET-MAD-S 1.6.0 and another learned potential, from 240 starts and by brief heating. DFT relaxed 6 of the lowest. The bound state is the lowest that stayed whole, of those and of the reactions' own starts, and a lower one may exist.", "search_for_reactions": "The sorts of reaction were chosen by rule, from the molecule's groups and the face's sites. Each was searched with the potential PET-MAD (PET-MAD-S 1.6, learned from r²SCAN without spin), with D3(BJ) added, from many docked starts at a few sites of each kind and from the lowest poses, by climbing from half-made bonds and by driving them. A second search with a learned potential proposed further paths. DFT followed the likeliest paths of the likeliest sorts, going by their tops and by how firmly their products are held. A product is its own path's, and a lower one may lie at another site. A saddle has a negative curvature in DFT, and was followed down on both sides. No barrier was searched for between the gas, the bound state and a path's own start, unless its outcome or doubts say so. A lower path, or another reaction altogether, may exist.", "warnings": "The optimiser's points go through the program's interface for dynamics, which can warn of a trajectory's energy whenever the search jumps to an unrelated structure. A real change of electronic state at a given structure shows against its single point, and is then listed as a doubt.", "states": "All of these are r²SCAN+rVV10's, unless a key names another method. An atom's number is its place in the cell, and a bonded neighbour is any atom within about 1.3 times the sum of the covalent radii, which at a saddle can be a mere contact. Energies count from the surface before the step, with any arriving gas far away. An imaginary wavenumber is from DFT's curvature along a direction that the optimiser's model gave, so its size is a lower limit. A slab's gap and edges are those of the whole thin slab at its k-points, surface states and underside included, so they aren't the material's own. Where a molecule has no bound empty level, its LUMO is a state of its box. The dipole is the whole cell's, and is positive where its positive end is on top. Lists of vibrations hold the other atoms still, and so can give a smaller imaginary one. Positions are those of the molecule and the atoms that hold it, with the vacuum along +z."}, "known_errors": ["This method's transition states missed our check against measurements: r²SCAN+rVV10 put 18 of 19, mostly of small molecules on silicon and metals, lower against the gas than experiments do, and was off by 0.38 eV on average (76% of their mean size, or 3.7 decades in a rate at 250 °C), and rev-vdW-DF2 by 0.30 eV (59%). A second check judged r²SCAN+rVV10's mean errors by pass marks that we fixed beforehand. Its measurements are mostly of small molecules, and its desorptions mostly of weakly bound ones, near 200 K. The 55 free-energy barriers to desorption from metals were 22% off, mostly too high, which passes, but is no better than guessing one value for all (rev-vdW-DF2 was 30% off, mostly too low, and misses). Without Au and Ag r²SCAN+rVV10's error is 32%, which would miss. The 31 on bare oxides and graphite were 18% off, which passes (rev-vdW-DF2 was 29% off, and misses). The 20 prefactors of desorption were 1.5 decades off, mostly too high, which only just passes, but is no better than guessing one value for all. The 16 free-energy barriers to a first reaction on metals were 26% off, mostly too low, which misses (rev-vdW-DF2 was 26% off, mostly too low, and misses). The 14 free-energy barriers to a layer's decomposition on metals were 51% off, mostly too high, which misses, and is no better than guessing one value for all (rev-vdW-DF2 was 50% off, and misses). The worst was four times too high, in a perfect layer that left its fragments no free site, and 3 more layers gave no value. The 10 chances that a precursor reacts at a collision were 4.2 decades off, too high in 8, which misses, and is no better than guessing one value for all (rev-vdW-DF2 was 4.0 decades off, too high in 8, and misses). About half of those references are our estimates from the dose that saturates a face, whereas the calculation is for its best site. The 12 chances that H₂ or CH₄ reacts at a collision with a metal were 1.6 decades off, too high in 12, which passes (rev-vdW-DF2 was 1.0 decades off, too high in 10, and passes). The 43 full layers' densities were 27% off, which misses. On metals the outcome was right for 42 of 43 molecules that react on heating, and 18 of 27 that leave whole, which misses. Another 5 of its slowest cases hadn't ended. No rate was checked for a precursor of Mo, Ru or Hf, on a native oxide, or for any precursor on a layer.", "In r²SCAN+rVV10, 39 bound states moved by 0.02 eV on average (1% of the binding), and by 0.2 eV at most. The tops of 34 fastest reactions moved by 0.11 eV (11% of the barrier): four were lower by 0.1 to 0.5 eV, and three were higher, the worst by 0.8 and 1.2 eV. Once a slower reaction's top fell by 0.5 eV, which made it the fastest. Both searches share their potentials and their rules for sites, so they can miss the same path.", "Outside the rates, energies are electronic ones, extrapolated to no smearing, with no zero-point, thermal or entropy terms and no spin–orbit coupling. They hold for this slab and coverage, and the slab's size wasn't varied for this case.", "The face is one ideal slab, without steps, defects or impurities other than any that its description names, and it carries one such molecule in each cell.", "These are calculated steps on ideal slabs, and no forecast of whether or where a film grows, even where the methods agree. A rule that we built on such steps called 22 of 50 published cases of selective deposition rightly (44%), where always saying “no selectivity” gets 25.", "The SiOCH slab may not be in its lowest form. "], "doubts": ["This is one patch of 1.5 nm² of one glass, whose sites differ from each other and from other patches'. It has strained small rings, and hollows about 5 Å deep. Its methyls are all on top, where a real low-k film also has them inside, and often pores."], "binding": {"value": {"quantity": "adsorption energy, which is negative where it binds. With its sign turned it's the barrier to desorption, if none lies in the way of adsorption", "eV": {"r²SCAN+rVV10": -0.99, "HSE06-D3(BJ)": -1.04, "optB88-vdW": -1.11, "rev-vdW-DF2": -0.95, "ωB97M-V": -0.99}, "agreement": "The slab's 5 methods with dispersion agree on the sign, and span 0.16 eV, or 16% of r²SCAN+rVV10's value."}, "relaxed_poses_above_the_lowest_in_r²SCAN+rVV10_eV": "0.00, 0.08, 0.14, 0.16, 0.16, 0.38. These are the relaxations' own energies, before any search for a lower magnetic state.", "held_by": "1 hydrogen bond between its N and the face's H and 1 hydrogen bond between its H and the face's O", "shortest_distances_Å": {"its N to the face's H": 1.66, "its H to the face's O": 1.86}, "states": {"the surface alone": {"bonded_neighbours_Å": {"O77": "Si69 1.61, Si74 1.62", "H107": "O106 0.96"}, "bader_charges_e": {"O77": -1.68, "H107": 0.61}, "gap_eV": {"r²SCAN+rVV10": 6.29, "HSE06-D3(BJ)": 7.33}, "band_edges_from_the_vacuum_eV": {"r²SCAN+rVV10": {"highest_filled": -7.73, "lowest_empty": -1.43}, "HSE06-D3(BJ)": {"highest_filled": -8.57, "lowest_empty": -1.24}}, "dipole_e_Å": -0.13}, "the free molecule": {"bonded_neighbours_Å": {"N111": "C112 1.32, C110 1.36", "H117": "N113 1.01"}, "bader_charges_e": {"N111": -1.18, "H117": 0.45}, "homo_lumo_gap_eV": {"r²SCAN+rVV10": 6.06, "HSE06-D3(BJ)": 6.96}}, "the bound molecule": {"bonded_neighbours_Å": {"O77": "Si69 1.62, Si74 1.64", "H107": "O106 1.00", "N111": "C112 1.32, C110 1.36", "H117": "N113 1.02"}, "bader_charges_e": {"O77": -1.68, "H107": 0.65, "N111": -1.25, "H117": 0.51, "sum over the atoms from the gas": 0.04}, "gap_eV": {"r²SCAN+rVV10": 5.74, "HSE06-D3(BJ)": 6.49}, "dipole_e_Å": -0.13}}, "vibrations": {"method": "r²SCAN+rVV10, harmonic, with imaginary wavenumbers written as negative", "moving_atoms": "C2H4N3O", "zero_point_energy_less_the_reactants_eV": 0.05, "wavenumbers_per_cm": [3449, 3284, 3250, 2881, 1551, 1500, 1392, 1316, 1282, 1186, 1181, 1103, 1088, 1002, 987, 954, 905, 888, 869, 786, 700, 661, 524, 315, 146, 109, 92, 87, 58, 48]}, "positions_Å": "Si69 6.17 -0.83 14.41; Si74 7.40 1.84 14.91; O77 6.24 0.69 14.98; O106 -0.95 0.88 15.91; H107 -0.02 1.23 15.92; C110 2.24 2.81 15.44; N111 1.58 1.72 15.90; C112 2.55 0.87 16.19; N113 3.72 1.44 15.93; N114 3.56 2.68 15.44; H115 1.76 3.70 15.09; H116 2.43 -0.14 16.56; H117 4.65 1.02 15.89"}, "reactions": [{"sort": "condensation of its N–H with the face's O–H group", "equation": "OH* + triazole → C₂H₂N₃* + H₂O", "reacting_bonds": {"where_the_path's_search_began": "in place of an OH bonded to one Si, with the acid's other N binding", "bonds_to_form": ["H117–O106", "Si71–N114"], "bonds_to_break": ["N113–H117", "Si71–O106"]}, "outcome": "Two saddles were found on the path. At the path's start the molecule had already made a five-fold adduct with the face. Driven back in DFT, that crossed a saddle at about -0.30 eV in r²SCAN+rVV10, which isn't clearly above the rest of the path.", "values": [{"quantity": "barrier, from the bound molecule to the highest saddle", "eV": {"r²SCAN+rVV10": 1.41, "HSE06-D3(BJ)": 1.52, "optB88-vdW": 1.49, "rev-vdW-DF2": 1.45, "ωB97M-V": 1.41}, "agreement": "The slab's 5 methods with dispersion span 0.11 eV, or 8% of r²SCAN+rVV10's value."}, {"quantity": "energy of the highest saddle, from the reactants apart", "eV": {"r²SCAN+rVV10": 0.42, "HSE06-D3(BJ)": 0.48, "optB88-vdW": 0.38, "rev-vdW-DF2": 0.5, "ωB97M-V": 0.42}, "agreement": "The slab's 5 methods with dispersion agree on the sign, and span 0.12 eV, or 29% of r²SCAN+rVV10's value."}, {"quantity": "reaction energy with all the products on the surface, from the reactants apart", "eV": {"r²SCAN+rVV10": 0.23, "HSE06-D3(BJ)": 0.21, "optB88-vdW": 0.15, "rev-vdW-DF2": 0.27, "ωB97M-V": 0.2}, "agreement": "The slab's 5 methods with dispersion agree on the sign, and span 0.12 eV, or 52% of r²SCAN+rVV10's value."}, {"quantity": "reaction energy with the by-product in the gas, from the reactants apart", "eV": {"r²SCAN+rVV10": 0.44, "HSE06-D3(BJ)": 0.36, "optB88-vdW": 0.35, "rev-vdW-DF2": 0.41, "ωB97M-V": 0.38}, "agreement": "The slab's 5 methods with dispersion agree on the sign, and span 0.09 eV, or 20% of r²SCAN+rVV10's value."}, {"quantity": "desorption energy of the by-product, which includes the surface's relaxation afterwards, with no barrier searched for", "eV": {"r²SCAN+rVV10": 0.21, "HSE06-D3(BJ)": 0.15, "optB88-vdW": 0.2, "rev-vdW-DF2": 0.14, "ωB97M-V": 0.18}, "agreement": "The slab's 5 methods with dispersion agree on the sign, and span 0.07 eV, or 33% of r²SCAN+rVV10's value."}], "notes": ["Where two minima follow each other on the path, the saddle between them wasn't located. They can differ in conformation or in bonding."], "states": [{"state": "the path's start", "is": "a minimum", "energy_eV": -0.34, "lengths_Å": {"H117–O106": 2.44, "Si71–N114": 2.1, "N113–H117": 1.01, "Si71–O106": 1.66}, "bonded_neighbours_Å": {"Si71": "O78 1.64, O106 1.66, O66 1.67, O65 1.68, N114 2.10", "O106": "H107 0.96, Si71 1.66", "N113": "H117 1.01, C112 1.34, N114 1.35", "N114": "C110 1.32, N113 1.35, Si71 2.10", "H117": "N113 1.01"}, "bader_charges_e": {"Si71": 3.35, "O106": -1.42, "N113": -0.84, "N114": -0.85, "H117": 0.49, "sum over the atoms from the gas": 0.04}, "gap_eV": {"r²SCAN+rVV10": 5.64, "HSE06-D3(BJ)": 6.89}, "dipole_e_Å": 0.36}, {"state": "saddle 1", "is": "a saddle", "energy_eV": 0.28, "lengths_Å": {"H117–O106": 1.15, "Si71–N114": 1.91, "N113–H117": 1.33, "Si71–O106": 1.8}, "angles_deg": {"N113–H117–O106": 139, "Si71–O106–H117": 104, "O106–Si71–N114": 79}, "imaginary_wavenumber_per_cm": 517, "bonded_neighbours_Å": {"Si71": "O78 1.63, O65 1.67, O66 1.68, O106 1.80, N114 1.91", "O106": "H107 0.97, H117 1.15, Si71 1.80", "N113": "C112 1.33, H117 1.33, N114 1.36", "N114": "C110 1.34, N113 1.36, Si71 1.91", "H117": "O106 1.15, N113 1.33"}, "bader_charges_e": {"Si71": 3.35, "O106": -1.35, "N113": -0.86, "N114": -1.04, "H117": 0.62}, "gap_eV": {"r²SCAN+rVV10": 5.86, "HSE06-D3(BJ)": 6.68}, "dipole_e_Å": 0.02}, {"state": "intermediate 1", "is": "a minimum", "energy_eV": 0.24, "lengths_Å": {"H117–O106": 1.02, "Si71–N114": 1.86, "N113–H117": 1.61, "Si71–O106": 1.89}}, {"state": "intermediate 2", "is": "a minimum", "energy_eV": 0.35, "lengths_Å": {"H117–O106": 0.99, "Si71–N114": 1.82, "N113–H117": 1.74, "Si71–O106": 2.0}}, {"state": "saddle 2", "is": "a saddle", "energy_eV": 0.42, "lengths_Å": {"H117–O106": 0.97, "Si71–N114": 1.78, "N113–H117": 1.89, "Si71–O106": 2.54}, "angles_deg": {"N113–H117–O106": 129, "Si71–O106–H117": 97, "O106–Si71–N114": 72}, "imaginary_wavenumber_per_cm": 67, "bonded_neighbours_Å": {"Si71": "O78 1.61, O65 1.62, O66 1.66, N114 1.78", "O106": "H117 0.97, H107 0.97", "N113": "C112 1.32, N114 1.37", "N114": "C110 1.36, N113 1.37, Si71 1.78", "H117": "O106 0.97"}, "bader_charges_e": {"Si71": 3.32, "O106": -1.24, "N113": -0.76, "N114": -1.16, "H117": 0.6}, "gap_eV": {"r²SCAN+rVV10": 5.44, "HSE06-D3(BJ)": 6.3}, "dipole_e_Å": -0.32}, {"state": "the path's end", "is": "a minimum", "energy_eV": 0.23, "lengths_Å": {"H117–O106": 0.97, "Si71–N114": 1.76, "N113–H117": 2.08, "Si71–O106": 4.03}, "bonded_neighbours_Å": {"Si71": "O78 1.61, O65 1.61, O66 1.64, N114 1.76", "O106": "H117 0.97, H107 0.97", "N113": "C112 1.32, N114 1.37", "N114": "C110 1.36, N113 1.37, Si71 1.76", "H117": "O106 0.97"}, "bader_charges_e": {"Si71": 3.33, "O106": -1.19, "N113": -0.75, "N114": -1.18, "H117": 0.58}, "gap_eV": {"r²SCAN+rVV10": 5.21, "HSE06-D3(BJ)": 6.34}, "dipole_e_Å": -0.62}, {"state": "the surface after the step", "is": "a minimum", "lengths_Å": {"Si71–N114": 1.75}, "bonded_neighbours_Å": {"Si71": "O78 1.60, O65 1.61, O66 1.63, N114 1.75", "N113": "C112 1.32, N114 1.37", "N114": "C110 1.36, N113 1.37, Si71 1.75"}, "bader_charges_e": {"Si71": 3.33, "N113": -0.74, "N114": -1.19}, "gap_eV": {"r²SCAN+rVV10": 5.38, "HSE06-D3(BJ)": 6.23}, "band_edges_from_the_vacuum_eV": {"r²SCAN+rVV10": {"highest_filled": -7.1, "lowest_empty": -1.71}, "HSE06-D3(BJ)": {"highest_filled": -7.73, "lowest_empty": -1.5}}, "dipole_e_Å": -0.4}, {"state": "the leaving gas", "is": "a molecule of H₂O", "lengths_Å": {"H117–O106": 0.96}, "bonded_neighbours_Å": {"O106": "H117 0.96, H107 0.96", "H117": "O106 0.96"}, "bader_charges_e": {"O106": -1.13, "H117": 0.57}, "homo_lumo_gap_eV": {"r²SCAN+rVV10": 7.22, "HSE06-D3(BJ)": 7.97}}], "vibrations_at_its_top": {"method": "r²SCAN+rVV10, harmonic, with imaginary wavenumbers written as negative", "moving_atoms": "C2H5N3O2Si", "zero_point_energy_less_the_reactants_eV": 0.05, "wavenumbers_per_cm": [3659, 3629, 3573, 3241, 3235, 1618, 1527, 1396, 1348, 1295, 1200, 1186, 1142, 1052, 1016, 970, 903, 887, 788, 715, 710, 691, 679, 666, 649, 546, 539, 520, 347, 291, 275, 244, 224, 210, 172, 95, 88, 47, -27]}, "positions_Å": {"saddle 2": "O65 10.79 1.78 13.46; O66 10.51 -0.84 13.74; Si71 10.34 0.62 14.49; O78 8.78 0.83 14.82; O106 10.31 2.52 16.19; H107 10.08 3.31 15.67; C110 11.77 -0.92 16.36; N111 12.79 -0.87 17.19; C112 13.22 0.41 17.04; N113 12.52 1.14 16.20; N114 11.56 0.27 15.74; H115 11.16 -1.79 16.17; H116 14.07 0.81 17.56; H117 11.26 2.54 16.35", "the surface after the step": "O65 10.76 1.78 13.42; O66 10.63 -0.86 13.88; Si71 10.29 0.64 14.45; O78 8.76 0.95 14.80; C110 12.17 -0.05 16.47; N111 12.62 0.46 17.59; C112 11.91 1.61 17.70; N113 11.05 1.84 16.73; N114 11.22 0.75 15.92; H115 12.49 -0.98 16.03; H116 12.03 2.31 18.52"}}, {"sort": "scission of its N–H bond", "equation": "triazole → C₂H₂N₃* + H*, by N–H scission, opening one of the face's Si–O bonds", "reacting_bonds": {"where_the_path's_search_began": "with the molecule's H brought to an O atom bonded to two Si, and its N to a Si atom bonded to one C and three O, across the bond between those", "bonds_to_form": ["H117–O70", "N114–Si72"], "bonds_to_break": ["N113–H117", "O70–Si72"]}, "outcome": "One saddle was found on the path.", "values": [{"quantity": "barrier, from the bound molecule to the highest saddle", "eV": {"r²SCAN+rVV10": 2.17, "HSE06-D3(BJ)": 2.25, "optB88-vdW": 2.19, "rev-vdW-DF2": 2.11, "ωB97M-V": 2.25}, "agreement": "The slab's 5 methods with dispersion span 0.14 eV, or 6% of r²SCAN+rVV10's value."}, {"quantity": "energy of the highest saddle, from the reactants apart", "eV": {"r²SCAN+rVV10": 1.18, "HSE06-D3(BJ)": 1.21, "optB88-vdW": 1.09, "rev-vdW-DF2": 1.16, "ωB97M-V": 1.26}, "agreement": "The slab's 5 methods with dispersion agree on the sign, and span 0.17 eV, or 14% of r²SCAN+rVV10's value."}, {"quantity": "reaction energy with all the products on the surface, from the reactants apart", "eV": {"r²SCAN+rVV10": 0.49, "HSE06-D3(BJ)": 0.43, "optB88-vdW": 0.34, "rev-vdW-DF2": 0.44, "ωB97M-V": 0.48}, "agreement": "The slab's 5 methods with dispersion agree on the sign, and span 0.15 eV, or 31% of r²SCAN+rVV10's value."}], "states": [{"state": "the saddle", "is": "a saddle", "energy_eV": 1.18, "lengths_Å": {"H117–O70": 1.24, "N114–Si72": 1.91, "N113–H117": 1.21, "O70–Si72": 2.08}, "angles_deg": {"N113–H117–O70": 143, "Si72–O70–H117": 99, "O70–Si72–N114": 77}, "imaginary_wavenumber_per_cm": 615, "bonded_neighbours_Å": {"O70": "H117 1.24, Si79 1.61, Si72 2.08", "Si72": "O108 1.64, O60 1.65, O70 2.08, C102 1.88, N114 1.91", "N113": "H117 1.21, C112 1.32, N114 1.36", "N114": "C110 1.34, N113 1.36, Si72 1.91", "H117": "N113 1.21, O70 1.24"}, "bader_charges_e": {"O70": -1.56, "Si72": 3.23, "N113": -0.85, "N114": -1.05, "H117": 0.6, "sum over the atoms from the gas": -0.08}, "gap_eV": {"r²SCAN+rVV10": 5.43, "HSE06-D3(BJ)": 6.61}, "dipole_e_Å": 0.02}, {"state": "the path's end", "is": "a minimum", "energy_eV": 0.49, "lengths_Å": {"H117–O70": 1.01, "N114–Si72": 1.81, "N113–H117": 1.63, "O70–Si72": 3.38}, "bonded_neighbours_Å": {"O70": "H117 1.01, Si79 1.60", "Si72": "O108 1.61, O60 1.63, N114 1.81, C102 1.84", "N113": "C112 1.32, N114 1.37", "N114": "C110 1.35, N113 1.37, Si72 1.81", "H117": "O70 1.01"}, "bader_charges_e": {"O70": -1.52, "Si72": 3.21, "N113": -0.8, "N114": -1.13, "H117": 0.66, "sum over the atoms from the gas": -0.13}, "gap_eV": {"r²SCAN+rVV10": 5.76, "HSE06-D3(BJ)": 6.66}, "dipole_e_Å": -0.27}]}], "rates": {"about": "Rates are by transition-state theory, from each named method's energies on r²SCAN+rVV10's structures, with a value for each temperature. The spread is the range of the methods' logarithms. rev-vdW-DF2 and optB88-vdW are close kin, so their agreement shows little. Gases are ideal, with their translation, rigid rotation, symmetry number and spin. Calculated vibrations are r²SCAN+rVV10's harmonic ones, of the whole molecule and of the surface's light atoms that it engages. A small imaginary one counts as real, and any under 50 cm⁻¹ is raised to that. Estimated vibrations come from a rule of ours, which turns a gas's rigid motions into soft vibrations and is fitted to calculated ones, so their prefactors are only typical ones. On 919 calculated states, most of them outside that fit, it misses the free energy's thermal part by 12% on average (about 13-fold in a rate at 280 °C), and by far more with bulky ligands, so it's shifted to match a like calculated state where there is one. Every site is taken to cover 0.2 nm², to match the calculated one, to ignore its neighbours and to trap each molecule that strikes it while it's empty. Desorption follows from that by detailed balance. “At once” marks a constant over kT/h, about 10¹³ s⁻¹, where this theory fails and no spread is given. A reaction's rate is how fast an unreacted site is converted for good, if that were its only reaction. A product can fall back until its by-product leaves, or until a further step uses it up, which is assumed to take a second. Only the time that a site spends unreacted is counted, so a rate can exceed that step's. The rate includes the wait for a molecule, so it can't exceed the collisions, and methods that all reach that limit may still differ on the barrier. Tunnelling, other conformers and a weakly bound molecule's free gliding are left out, so the spread isn't the whole error. These are single steps on an ideal face, and not rates of growth.", "celsius": [150, 250, 350, 450], "gas_pressure_Pa": 10, "log10_collisions_with_a_site_per_second": [4.5, 4.4, 4.4, 4.4], "the_whole_molecule": {"vibrations": "calculated", "entropy_of_adsorption_J_per_mol_K_at_250_C_and_1_bar": -173, "desorption": {"log10_prefactor_per_second_at_250_C": 17.3, "arrhenius_activation_energy_eV_at_250_C": {"r²SCAN+rVV10": 0.89, "rev-vdW-DF2": 0.85, "optB88-vdW": 1.01, "HSE06-D3(BJ)": 0.94, "ωB97M-V": 0.89}, "log10_rate_constant_per_second": {"r²SCAN+rVV10": [6.6, 8.7, 10.0, 11.0], "rev-vdW-DF2": [7.1, 9.0, 10.3, 11.3], "optB88-vdW": [5.2, 7.5, 9.1, 10.2], "HSE06-D3(BJ)": [6.0, 8.2, 9.6, 10.7], "ωB97M-V": [6.7, 8.7, 10.1, 11.0], "spread": [1.9, 1.5, 1.2, 1.1]}}, "log10_share_of_sites_taken_if_it_did_not_react": {"r²SCAN+rVV10": [-2.1, -4.2, -5.6, -6.6], "rev-vdW-DF2": [-2.6, -4.6, -5.9, -6.9], "optB88-vdW": [-0.8, -3.1, -4.7, -5.8], "HSE06-D3(BJ)": [-1.5, -3.7, -5.2, -6.3], "ωB97M-V": [-2.2, -4.3, -5.7, -6.7], "spread": [1.8, 1.5, 1.2, 1.1]}}, "reactions": [{"equation": "OH* + triazole → C₂H₂N₃* + H₂O", "vibrations": "calculated", "over_its_transition_state_from_the_bound_molecule": {"log10_prefactor_per_second_at_250_C": 12.1, "arrhenius_activation_energy_eV_at_250_C": {"r²SCAN+rVV10": 1.43, "rev-vdW-DF2": 1.46, "optB88-vdW": 1.5, "HSE06-D3(BJ)": 1.53, "ωB97M-V": 1.42}, "log10_rate_constant_per_second": {"r²SCAN+rVV10": [-4.9, -1.6, 0.6, 2.2], "rev-vdW-DF2": [-5.3, -2.0, 0.3, 1.9], "optB88-vdW": [-5.8, -2.3, 0.0, 1.7], "HSE06-D3(BJ)": [-6.1, -2.7, -0.3, 1.4], "ωB97M-V": [-4.8, -1.6, 0.6, 2.2], "spread": [1.3, 1.1, 0.9, 0.8]}}, "log10_reverse_rate_constant_per_second": {"r²SCAN+rVV10": [8.5, 9.0, 9.3, 9.5], "rev-vdW-DF2": [8.1, 8.7, 9.0, 9.3], "optB88-vdW": [8.1, 8.6, 9.0, 9.2], "HSE06-D3(BJ)": [7.7, 8.3, 8.7, 9.0], "ωB97M-V": [8.2, 8.7, 9.1, 9.3], "spread": [0.8, 0.7, 0.6, 0.5]}, "desorption_of_its_by_product": "at once", "log10_chance_that_a_colliding_molecule_reacts_before_it_leaves": {"r²SCAN+rVV10": [-11.5, -10.3, -9.5, -8.9], "rev-vdW-DF2": [-12.4, -11.0, -10.1, -9.4], "optB88-vdW": [-11.0, -9.9, -9.1, -8.5], "HSE06-D3(BJ)": [-12.2, -10.8, -9.9, -9.2], "ωB97M-V": [-11.5, -10.3, -9.5, -8.8], "spread": [1.4, 1.1, 1.0, 0.9]}, "log10_rate_per_site_per_second_if_it_were_the_only_reaction": {"r²SCAN+rVV10": [-7.0, -5.9, -5.1, -4.5], "rev-vdW-DF2": [-7.9, -6.6, -5.7, -5.0], "optB88-vdW": [-6.6, -5.4, -4.7, -4.2], "HSE06-D3(BJ)": [-7.7, -6.4, -5.5, -4.9], "ωB97M-V": [-7.0, -5.9, -5.1, -4.5], "spread": [1.3, 1.2, 1.0, 0.8]}}, {"equation": "triazole → C₂H₂N₃* + H*, by N–H scission, opening one of the face's Si–O bonds", "note": "By r²SCAN+rVV10 at 150 °C its product mostly falls back, so its rate rests on the assumed further step, and would be higher if that is quicker.", "vibrations": "calculated and estimated", "over_its_transition_state_from_the_bound_molecule": {"log10_prefactor_per_second_at_250_C": 12.1, "log10_rate_constant_per_second": {"r²SCAN+rVV10": [-13.2, -8.4, -5.1, -2.7], "rev-vdW-DF2": [-12.5, -7.8, -4.6, -2.3], "optB88-vdW": [-13.6, -8.7, -5.3, -2.9], "HSE06-D3(BJ)": [-14.2, -9.2, -5.8, -3.3], "ωB97M-V": [-14.2, -9.2, -5.8, -3.3], "spread": [1.7, 1.4, 1.2, 1.0]}}, "log10_rate_per_site_per_second_if_it_were_the_only_reaction": {"r²SCAN+rVV10": [-20.5, -19.3, -18.4, -17.8], "rev-vdW-DF2": [-19.9, -18.8, -18.1, -17.5], "optB88-vdW": [-18.8, -17.8, -17.2, -16.8], "HSE06-D3(BJ)": [-19.8, -18.8, -18.0, -17.5], "ωB97M-V": [-20.5, -19.3, -18.4, -17.8], "spread": [1.7, 1.5, 1.2, 1.0]}}]}, "run_times": ["placing of the adsorbate's starts, by geometry alone: 4 s on 4 vCPUs (AMD EPYC).", "relaxations with a learned potential, and not DFT, 2 runs (117 atoms): 3 to 43 s each on one shared H100.", "anneals by molecular dynamics, and relaxations with a learned potential, and not DFT, 3 runs (114 to 117 atoms): 53 to 75 s each on one shared H100.", "search for poses with the learned potential PET-MAD-S 1.6.0 and D3 (117 atoms): 2,264 s on 16 vCPUs (AMD EPYC).", "r²SCAN+rVV10 relaxation, with the learned potential PET-MAD choosing the steps, 11 runs (109 to 117 atoms): 37 to 98 s each on 16 vCPUs (AMD EPYC).", "r²SCAN+rVV10 single point, with a search for lower electronic states, 15 runs (109 to 117 atoms): 43 to 104 s each on 16 vCPUs (AMD EPYC).", "r²SCAN+rVV10 relaxation of a molecule in the DFT code, with the learned potential PET-MAD choosing the steps, 2 runs (3 to 8 atoms): 40 to 42 s each on 8 vCPUs (Intel Xeon).", "r²SCAN+rVV10 single point of a molecule in the DFT code, with a search for lower electronic states, 2 runs (3 to 8 atoms): 16 to 40 s each on 8 vCPUs (AMD EPYC).", "search for the step's paths with the learned potential PET-MAD and D3(BJ), 2 runs (117 atoms): 5,217 to 6,827 s each on 16 vCPUs (AMD EPYC, Intel Xeon).", "first guesses at the step's saddles with the learned potential PET-MAD and D3(BJ), 2 runs (117 atoms): 416 to 600 s each on 16 vCPUs (AMD EPYC, Intel Xeon).", "searches for saddles and their ends with a learned potential, and not DFT, 6 runs (117 atoms): 30 to 479 s each on one shared H100.", "turning groups about their bonds, with no energies, 2 runs: 3 to 4 s each on 4 vCPUs (AMD EPYC).", "checks of the proposed structures with the learned potential PET-MAD and D3(BJ), 2 runs (117 atoms): 290 to 321 s each on 8 vCPUs (AMD EPYC).", "r²SCAN+rVV10 search for saddles and their ends in the DFT code, with the learned potential PET-MAD choosing the steps, 3 runs (117 atoms): 805 to 1,612 s each on 16 vCPUs (AMD EPYC, Intel Xeon).", "rev-vdW-DF2 single point of a molecule in the DFT code, with a search for lower electronic states, 2 runs (3 to 8 atoms): 18 to 20 s each on 8 vCPUs (AMD EPYC, Intel Xeon).", "optB88-vdW single point of a molecule in the DFT code, with a search for lower electronic states, 2 runs (3 to 8 atoms): 29 to 40 s each on 8 vCPUs (Intel Xeon).", "HSE06-D3(BJ) single point of a molecule in the DFT code, with a search for lower electronic states, 2 runs (3 to 8 atoms): 18 to 42 s each on 8 vCPUs (Intel Xeon).", "ωB97M-V single point of a molecule in the DFT code, with a search for lower electronic states, 2 runs (3 to 8 atoms): 53 to 55 s each on 8 vCPUs (AMD EPYC, Intel Xeon).", "rev-vdW-DF2 single point, with a search for lower electronic states, 2 runs (109 to 117 atoms): 36 s each on 16 vCPUs (AMD EPYC).", "optB88-vdW single point, with a search for lower electronic states, 2 runs (109 to 117 atoms): 33 to 45 s each on 16 vCPUs (AMD EPYC).", "HSE06-D3(BJ) single point, with a search for lower electronic states, 2 runs (109 to 117 atoms): 13 to 15 s each on one H200.", "ωB97M-V single point, with a search for lower electronic states, 2 runs (109 to 117 atoms): 30 to 31 s each on one H200.", "rev-vdW-DF2 single points on 5 structures in the DFT code, with a search for lower electronic states (117 atoms): 326 s on 16 vCPUs (AMD EPYC).", "optB88-vdW single points on 5 structures in the DFT code, with a search for lower electronic states (117 atoms): 297 s on 16 vCPUs (AMD EPYC).", "HSE06-D3(BJ) single points on 5 structures in the DFT code, with a search for lower electronic states (117 atoms): 74 s on one H200.", "ωB97M-V single points on 5 structures in the DFT code, with a search for lower electronic states (117 atoms): 121 s on one H200.", "rev-vdW-DF2 single points on 3 structures in the DFT code, with a search for lower electronic states (117 atoms): 175 s on 16 vCPUs (AMD EPYC).", "optB88-vdW single points on 3 structures in the DFT code, with a search for lower electronic states (117 atoms): 112 s on 16 vCPUs (AMD EPYC).", "HSE06-D3(BJ) single points on 3 structures in the DFT code, with a search for lower electronic states (117 atoms): 35 s on one H200.", "ωB97M-V single points on 3 structures in the DFT code, with a search for lower electronic states (117 atoms): 78 s on one H200.", "r²SCAN+rVV10 force constants by finite differences in the DFT code, 7 runs (109 to 117 atoms): 136 to 1,000 s each on 16 vCPUs (AMD EPYC).", "r²SCAN+rVV10 force constants by finite differences in the DFT code, 2 runs (3 to 8 atoms): 67 to 388 s each on 8 vCPUs (Intel Xeon)."]}